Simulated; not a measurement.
{"formula": "KFeMo2O8", "space_group": "C2/c", "property": "effective masses", "method": {"name": "r²SCAN+U without spin–orbit coupling or phonons, as the bare bands' conductivity masses, averaged over each edge's carriers at 300 K", "program": "The DFT code and BoltzTraP2 26.3.1"}, "notes": ["A carrier's mass is the harmonic mean over directions.", "The distance to the next band is the least at one k-point, among the states within 0.1 eV of the edge.", "The moments are held in their order, which a real crystal may have lost at 300 K. Another order, even of nearly the same energy, can halve or double a heavy mass.", "Values are capped at 50 mₑ. A heavier mass is only rough, and the interpolation's noise can make it far too light.", "These masses can depend strongly on the U, and with the same U two codes differed by a quarter in one of our tests. Real carriers in such a crystal may hop as small polarons, which are left out.", "The remaining notes are on the crystal's structure and ground state.", "In our tests on oxides, the gap in r²SCAN with a U missed measured ones by 0.5 eV on average, and was about as often too wide as too narrow.", "r²SCAN+U can choose the wrong magnetic order, or give one to a crystal that really has none."], "caution": "Some of these results are doubtful; see the notes after them.", "values": {"electron_mass_mₑ": 3.7, "electron_masses_by_direction_mₑ": {"along b": 1.2, "at 5° from the normal to the bc plane": "over 50", "at 5° from c": "over 50"}, "electron_density_of_states_mass_mₑ": 7.8, "effective_density_of_conduction_states_at_300_K_per_cm3": 5.5e+20, "distance_to_the_next_conduction_band_of_its_spin_eV": 0.0, "hole_mass_mₑ": 8.1, "hole_masses_by_direction_mₑ": {"along a": 3.9, "along b": 9.1, "along c": "over 50"}, "hole_density_of_states_mass_mₑ": 11, "effective_density_of_valence_states_at_300_K_per_cm3": 9.7e+20, "distance_to_the_next_valence_band_of_its_spin_eV": 0.0}, "structure": {"cell": {"a": 9.866, "b": 5.606, "c": 14.361, "beta": 90.8}, "sites": [["K", "4e", 0, 0.0542, 0.25], ["Fe", "4a", 0, 0, 0], ["Mo", "8f", 0.1711, 0.4779, 0.6186], ["O", "8f", 0.0766, 0.2097, 0.5998], ["O", "8f", 0.0924, 0.2795, 0.0601], ["O", "8f", 0.1584, 0.0596, 0.4185], ["O", "8f", 0.1729, 0.4592, 0.2359]], "relaxed_in": "r²SCAN+U (U = 2.5 eV on Fe and 2.7 eV on Mo)", "starting_structure": "a calculated one from the Materials Project"}, "ground_state": {"method": "r²SCAN+U", "program": "dft", "energy_above_hull_meV_per_atom": 0, "magnetic_order": "antiferromagnetic"}, "notes_on_the_results": {"notes": ["Electrons: 1.24 mₑ along b, 100 at 5° from the normal to the bc plane and 400 at 5° from c, with a harmonic mean of 3.68. Their density-of-states mass, with all bands and valleys, is 7.83 mₑ. Two bands of one spin meet at the edge, to within 5 meV.", "Holes: 3.94 mₑ along a, 9.07 along b and 190 along c, with a harmonic mean of 8.12. Their density-of-states mass, with all bands and valleys, is 11.4 mₑ. Two bands of one spin meet at the edge, to within 5 meV.", "The magnetic cell is twice as large as the crystal's primitive cell. That folds the bands, so the next band can be the same one, brought from another wavevector.", "The remaining notes are on the crystal's structure and ground state.", "The crystal's relaxation began in space group P-3c1 with 24 atoms in the primitive cell, and didn't keep that symmetry."], "on_the_method": {"known_error": "We have no test on magnets or on bands as narrow as its electrons' and holes', whose masses depend strongly on the functional and the U, and whose real carriers often hop as small polarons."}}, "run_times": {"this_property": ["r²SCAN+U single point with band energies, 9 runs (48 atoms, 96 k-points, spin-polarised): from 53 s (bands at 2 k-points) to 4.4 min (bands at 160 k-points) on 16 vCPUs (AMD EPYC), summing to 27 min.", "BoltzTraP2, band interpolation and Boltzmann transport (48 atoms, 46 bands, 401 irreducible k-points): 9 s on 4 vCPUs (AMD EPYC).", "Together these used 7.1 vCPU-hours."]}}